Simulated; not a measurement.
{"formula": "SrIrPtGa2", "space_group": "P4/nmm", "property": "electric field gradients and quadrupole couplings", "method": {"name": "r²SCAN", "program": "dft", "known_error": "These runs use's own PAW data, which differ from the ground state's."}, "notes": ["The gradients are for atoms at rest. Vzz is the tensor's principal value of largest size. A coupling is the size of eQVzz/h, for the isotope's tabulated quadrupole moment Q (Stone, IAEA, INDC(NDS)-0833, 2021). A site's number counts its element's sites in the structure's order.", "Spin–orbit coupling is left out, which can move the gradients at and beside Ir and Pt. In our tests it moved some heavy elements' by next to nothing, and Bi's in Bi₂Se₃ by over half.", "We haven't compared a gradient at Pt with measurement, so the known error doesn't cover it."], "caution": "Some of these results are doubtful; see the notes after them.", "values": {"sites": {"Sr": {"Vzz_1e21_V_per_m2": -0.15, "asymmetry": 0.0, "isotope": "87Sr", "quadrupole_coupling_size_MHz": 1.09, "highest_NQR_line_MHz": 0.182}, "Ir": {"Vzz_1e21_V_per_m2": 25.3, "asymmetry": 0.0, "Vzz_axis": "along c", "isotope": "191Ir", "quadrupole_coupling_size_MHz": 499, "highest_NQR_line_MHz": 249}, "Pt": {"Vzz_1e21_V_per_m2": -10.4, "asymmetry": 0.0}, "Ga1": {"Vzz_1e21_V_per_m2": -0.23, "asymmetry": 0.0, "isotope": "69Ga", "quadrupole_coupling_size_MHz": 0.964, "highest_NQR_line_MHz": 0.482}, "Ga2": {"Vzz_1e21_V_per_m2": -0.36, "asymmetry": 0.0, "isotope": "69Ga", "quadrupole_coupling_size_MHz": 1.48, "highest_NQR_line_MHz": 0.739}}}, "structure": {"origin_choice": 2, "cell": {"a": 4.352, "c": 10.23}, "sites": [["Sr", "2c", 0.25, 0.25, 0.2384], ["Ir", "2a", 0.75, 0.25, 0], ["Pt", "2c", 0.25, 0.25, 0.6285], ["Ga", "2b", 0.75, 0.25, 0.5], ["Ga", "2c", 0.25, 0.25, 0.8809]], "relaxed_in": "r²SCAN", "starting_structure": "a calculated one from the Open Quantum Materials Database"}, "ground_state": {"method": "r²SCAN", "program": "dft", "energy_above_hull_meV_per_atom": 4, "magnetic_order": "none"}, "notes_on_the_results": {"notes": ["By Löwdin's projections in the DFT code, Ir's d orbitals hold 8.15 electrons, and dxy + dx²−y² − (dxz + dyz)/2 − dz² is −0.22, with z along the axis of Vzz. These counts move charge from anions to cations, so they compare only between sites with like neighbours, and to about 0.03 electron. A positive imbalance makes Vzz more positive, but uneven p orbitals, which aren't counted, often outweigh it.", "The gradient at Pt is what is left of large parts that cancel.", "The gradient at Ir is less sure than the known error says.", "At Sr, Pt, Ga1 and Ga2, a coarser mesh of k-points may change the gradient by up to a quarter, or by 0.04 × 10²¹ V/m² where it is small."]}, "run_times": {"this_property": ["r²SCAN single point with electric field gradients (10 atoms, 2,028 k-points): 2.2 min on 4 vCPUs (Intel Xeon).", "r²SCAN single point with electric field gradients on a coarser k-mesh as a check (10 atoms, 968 k-points): 25 s on 4 vCPUs (Intel Xeon).", "r²SCAN single point (10 atoms, 432 k-points): 24 s on 4 vCPUs (AMD EPYC).", "Together these used 12 vCPU-minutes."]}}